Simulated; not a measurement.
{"formula": "MgZn4Al2", "space_group": "I4/mmm", "property": "electric field gradients and quadrupole couplings", "method": {"name": "r²SCAN", "program": "dft", "known_error": "In our tests on 74 crystals, 83 quadrupole couplings of various elements lay typically 10% from the measured ones, and within 25% four times in five, though small ones can be far off."}, "notes": ["The gradients are for atoms at rest. Vzz is the tensor's principal value of largest size. A coupling is the size of eQVzz/h, for the isotope's tabulated quadrupole moment Q (Stone, IAEA, INDC(NDS)-0833, 2021)."], "caution": "Some of these results are doubtful; see the notes after them.", "structure": {"cell": {"a": 6.6, "c": 5.144}, "sites": [["Mg", "2a", 0, 0, 0], ["Zn", "8h", 0.3052, 0.3052, 0], ["Al", "4d", 0, 0.5, 0.25]], "relaxed_in": "r²SCAN", "starting_structure": "a calculated one from the Alexandria database"}, "values": {"sites": {"Mg": {"Vzz_1e21_V_per_m2": 0.55, "asymmetry": 0.0, "isotope": "25Mg", "quadrupole_coupling_size_MHz": 2.64, "highest_NQR_line_MHz": 0.793}, "Zn": {"Vzz_1e21_V_per_m2": -1.14, "asymmetry": 0.3, "isotope": "67Zn", "quadrupole_coupling_size_MHz": 3.35, "highest_NQR_line_MHz": 0.989}, "Al": {"Vzz_1e21_V_per_m2": -1.6, "asymmetry": 0.0, "Vzz_axis": "along c (towards a neighbouring Al)", "isotope": "27Al", "quadrupole_coupling_size_MHz": 5.67, "highest_NQR_line_MHz": 1.7}}}, "ground_state": {"method": "r²SCAN", "program": "dft", "energy_above_hull_meV_per_atom": 83, "magnetic_order": "none"}, "notes_on_the_results": {"notes": ["By Löwdin's projections, Al's p orbital along the axis of Vzz holds 0.90 electrons, and the two across it 1.11 each on average. These counts move charge from anions to cations, so they compare only between sites with like neighbours, and to about 0.03 electron. In our tests such counts followed large changes of a gradient, but not always those of about 10%.", "At Mg and Zn, a coarser mesh of k-points may change the gradient by up to a quarter, or by 0.04 × 10²¹ V/m² where it is small.", "The remaining notes are on the crystal's structure and ground state.", "The crystal's relaxation began in space group C2/m with 7 atoms in the primitive cell, and ended within 0.03 Å of the higher symmetry of space group I4/mmm."]}, "run_times": {"this_property": ["r²SCAN single point with electric field gradients (7 atoms, 16×16×16 k-mesh): 11 s on 16 vCPUs (AMD EPYC).", "r²SCAN single point with electric field gradients (7 atoms, 13×13×13 k-mesh): 25 s on 4 vCPUs (Intel Xeon).", "r²SCAN single point (7 atoms, 768 k-points): 13 s on 4 vCPUs (AMD EPYC).", "Together these used 5.5 vCPU-minutes."]}}